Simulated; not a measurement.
{"formula": "NdGaO3", "space_group": "Pnma", "property": "a first look at the phonon spectrum and its stability", "method": {"name": "harmonic phonons in a learned potential, starting from the crystal as relaxed in r²SCAN", "program": "the learned potential PET-OMat", "settings": {"potential": "PET-OMat"}, "run_in": "PET-OMat", "by_quantity": ["standard entropy: PET-OMat, harmonic, on a structure that the potential relaxed and DFT didn't, at 298 K", "heat capacity: PET-OMat, harmonic, at constant volume, on a structure that the potential relaxed and DFT didn't, at 298 K", "highest phonon at Γ without LO–TO splitting: PET-OMat, harmonic, on a structure that the potential relaxed and DFT didn't"], "in_general": "The potential, and not DFT, relaxes the crystal. Force constants come from moving each atom in a supercell. A potential has no electric fields or spins, so the LO–TO splitting is missing. In PET-MAD, 14 of 217 non-magnetic crystals known at room temperature have imaginary modes, and nine in ten of the stable ones' entropies lie within 8% of measured ones (CRC Handbook; Robie and Hemingway, 1995). The potential gives the forces, and no DFT is run. Our own scripts relax the crystal, and find the force constants and frequencies at the calculated wavevectors. phonopy interpolates, and the scripts sum over its modes.", "caveats": ["Our PAW files hold the 4f electrons of Nd in the core, as those of a trivalent ion, so its 4f moments and levels are left out unless a method treats that shell by name."]}, "notes": ["Dispersion: every mode's frequency in cm⁻¹ along three lines from Γ, in the reciprocal axes of the conventional cell, up to the wave that doubles the primitive cell. A point with * is interpolated."], "values": {"has_no_imaginary_phonon_by_a_learned_potential": true, "lowest_optical_phonon_at_Γ_(negative_if_imaginary)_by_a_learned_potential_in_cm⁻¹": 89, "highest_phonon_at_Γ_without_the_LO_shift_by_a_learned_potential_in_cm⁻¹": 631, "lowest_phonon_among_the_waves_that_double_the_cell_(negative_if_imaginary)_by_a_learned_potential_in_cm⁻¹": 66, "most_imaginary_phonon_(negative_or_0_if_there_is_none)_by_a_learned_potential_in_cm⁻¹": 0, "top_of_the_phonon_spectrum_by_a_learned_potential_in_cm⁻¹": 631, "mean_phonon_frequency_by_a_learned_potential_in_cm⁻¹": 305, "ratio_of_the_lowest_phonon_gap's_upper_edge_to_its_lower_(1_if_there_is_no_gap)_by_a_learned_potential": 1, "zero-point_energy_by_a_learned_potential_in_meV_per_atom": 56.8, "vibrational_entropy_at_298_K_by_a_learned_potential_in_J/(K·mol_of_atoms)": 21.8, "harmonic_heat_capacity_at_298_K_by_a_learned_potential_in_J/(K·mol_of_atoms)": 20.4}, "structure": {"cell": {"a": 5.516, "b": 7.721, "c": 5.433}, "sites": [["Nd", "4c", 0.0445, 0.25, 0.4893], ["Ga", "4a", 0, 0, 0], ["O", "4c", 0.4823, 0.25, 0.5802], ["O", "8d", 0.2117, 0.543, 0.7126]], "relaxed_in": "r²SCAN", "starting_structure": "a measured one from the Crystallography Open Database"}, "notes_on_the_results": {"notes": ["Harmonic phonons in the learned potential PET-OMat, which learned PBE, from moving each atom in a supercell at least 10 Å across. The potential itself relaxed the crystal, to 12.00 Å³ per atom, and every value here is for that structure, which DFT didn't relax. The potential has no electric fields, so a polar insulator's LO–TO splitting is missing, and the top of its spectrum may be too low.", "Stability: no mode is imaginary at the wavevectors that were calculated, and the interpolation finds none between them, though it can miss a weak instability to a uniform strain.", "At Γ the optical modes are at 89, 101, 108, 108, 111, 138, 141, 153, 153, 157, 160, 166, 169, 174, 179, 214, 221, 230, 231, 238, 247, 249, 262, 271, 272, 272, 278, 286, 292, 307, 309, 322, 326, 331, 340, 343, 345, 352, 355, 362, 365, 409, 436, 443, 450, 450, 493, 500, 500, 503, 519, 522, 529, 546, 575, 607 and 631 cm⁻¹. No mode elsewhere is higher.", "On the zone's boundary, where a wave doubles the cell, the lowest mode at each point is 66 cm⁻¹ at q = (1/2, 0, 1/2), 69 cm⁻¹ at q = (0, 1/2, 0), 76 cm⁻¹ at q = (1/2, 0, 0), 77 cm⁻¹ at q = (0, 0, 1/2), 77 cm⁻¹ at q = (1/2, 1/2, 0), 79 cm⁻¹ at q = (0, 1/2, 1/2) and 81 cm⁻¹ at q = (1/2, 1/2, 1/2). The softest has 82% of its kinetic energy on Nd. Nd moves furthest. Here q is in the reciprocal axes of the conventional cell.", "The spectrum has no gap wider than 6 cm⁻¹.", "The mean frequency is 305 cm⁻¹. By element it is 133 for Nd, 221 for Ga and 391 for O. At 298 K the root-mean-square displacement along one axis, averaged over all directions, is 0.074 Å for Nd, 0.067 Å for Ga and 0.082 Å for O.", "The zero-point energy is 56.8 meV per atom, and the vibrational free energy, with it, is 26 meV per atom at 298 K, −69 at 600 K and −251 at 1000 K. At 298 K the entropy is 21.8 and the heat capacity at constant volume 20.4 J/(K·mol of atoms), which is 82% of 3R. These leave out anharmonicity, thermal expansion and any part of the electrons or spins.", "Along (ζ, 0, 0), ζ = 0: 0 (×3), 89, 101, 108, 108, 111, 138, 141, 153, 153, 157, 160, 166, 169, 174, 179, 214, 221, 230, 231, 238, 247, 249, 262, 271, 272, 272, 278, 286, 292, 307, 309, 322, 326, 331, 340, 343, 345, 352, 355, 362, 365, 409, 436, 443, 450, 450, 493, 500, 500, 503, 519, 522, 529, 546, 575, 607, 631; ζ = 1/4*: 43, 53, 54, 93, 99, 111, 114, 119, 125, 127, 128, 138, 160, 161, 170, 181, 184, 191, 218, 223, 228, 230, 235, 248, 250, 261, 262, 264, 275, 280, 291, 306, 308, 323, 325, 335, 336, 340, 342, 371, 377, 382, 382, 389, 421, 429, 432, 454, 460, 478, 495, 503, 514, 521, 525, 530, 534, 592, 624, 629; ζ = 1/2: 76 (×2), 90 (×2), 96 (×2), 112 (×2), 116 (×2), 127 (×2), 156 (×2), 192 (×2), 205 (×2), 213 (×2), 225 (×2), 241 (×2), 249 (×2), 262 (×2), 288 (×2), 292 (×2), 312 (×2), 326 (×2), 332 (×2), 376 (×2), 393 (×2), 413 (×2), 439 (×2), 455 (×2), 475 (×2), 493 (×2), 513 (×2), 519 (×2), 599 (×2), 616 (×2).", "Along (0, ζ, 0), ζ = 0: as above; ζ = 1/4*: 37, 39, 63, 89, 93, 106, 109, 116, 128, 134, 146, 148, 155, 161, 166, 170, 186, 190, 215, 219, 227, 229, 237, 250, 254, 265, 271, 272, 282, 283, 284, 289, 301, 308, 324, 330, 338, 343, 349, 353, 358, 365, 379, 402, 415, 434, 435, 444, 465, 474, 496, 497, 504, 515, 524, 541, 543, 603, 614, 629; ζ = 1/2: 69 (×2), 72 (×2), 105 (×2), 116 (×2), 127 (×2), 132 (×2), 161 (×2), 164 (×2), 205 (×2), 212 (×2), 224 (×2), 241 (×2), 263 (×2), 270 (×2), 277 (×2), 291 (×2), 303 (×2), 326 (×2), 343 (×2), 350 (×2), 360 (×2), 424 (×2), 428 (×2), 438 (×2), 484 (×2), 493 (×2), 514 (×2), 533 (×2), 582 (×2), 624 (×2).", "Along (0, 0, ζ), ζ = 0: as above; ζ = 1/4*: 43, 49, 83, 94, 96, 101, 108, 112, 119, 127, 128, 148, 159, 167, 167, 174, 188, 196, 212, 218, 225, 242, 247, 248, 250, 250, 264, 271, 275, 280, 288, 298, 301, 316, 329, 330, 335, 345, 348, 349, 363, 375, 384, 392, 412, 419, 429, 442, 473, 490, 490, 500, 510, 513, 524, 529, 560, 598, 621, 630; ζ = 1/2: 77 (×2), 83 (×2), 87 (×2), 114 (×2), 116 (×2), 137 (×2), 162 (×2), 194 (×2), 201 (×2), 209 (×2), 230 (×2), 236 (×2), 255 (×2), 257 (×2), 285 (×2), 286 (×2), 302 (×2), 333 (×2), 341 (×2), 371 (×2), 374 (×2), 389 (×2), 423 (×2), 450 (×2), 467 (×2), 511 (×2), 517 (×2), 525 (×2), 602 (×2), 622 (×2)."]}, "run_times": {"this_calculation": ["The learned potential PET-OMat, relaxation, and finite-displacement phonons in a supercell (160 atoms, 120 displacements): 40 s on 4 vCPUs (Intel Xeon).", "phonopy, phonon spectrum and thermal properties from given force constants (20 atoms): 2 s on 4 vCPUs (Intel Xeon).", "phonopy, phonon dispersion from given force constants (20 atoms): 1 s on 4 vCPUs (Intel Xeon).", "Together these used 2.9 vCPU-minutes."]}}